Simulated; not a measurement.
{"formula": "Zr2CrB6", "space_group": "P6/mmm", "property": "magnetocrystalline anisotropy and orbital moments", "method": {"name": "r²SCAN with spin–orbit coupling, in the projected form, by second variation, summed by tetrahedra", "program": "dft", "known_error": "On 20 ferromagnetic metals in our tests, given their measured structures and orders, it had the measured easy direction for 16 and the anisotropy constant within a factor of two for 10, but another order can reverse its sign. r²SCAN has no unique form for spins that can tilt. On 60 random magnets with small cells, in the DFT code but with smearing, older PAW data and coarser k-meshes, the spin–orbit part in its multicollinear form, which we trust less, differed from the projected form's by a median of 21%, and had the other sign for 6. In the projected form, second variation came within 10% of self-consistent runs for 56 of the 58 of those that had both."}, "notes": ["The anisotropy is for 0 K, and includes the dipolar energy. We haven't tested the orbital moments against measurements.", "The remaining notes are on the crystal's structure and ground state.", "r²SCAN puts the magnetic metals Cr, Fe and Co too low in energy beside many of their compounds, so one that has been made can seem unstable, most of all where that element is among its competing phases.", "r²SCAN can give a metal moments that are too large, or that the real one lacks, and can choose the wrong order."], "values": {"anisotropy_constant_MJ_per_m3": -0.33, "anisotropy_energy_meV_per_magnetic_atom": -0.18, "easy_plane_at_right_angles_to": "c", "direction_is_clear_of_the_k_point_error": true, "field_that_turns_it_out_of_the_plane_T": 2.8, "spin_magnetisation_T": 0.3, "orbital_moments_μB": {"spins along c": {"Zr": -0.003, "Cr": 0.0}, "spins along a": {"Zr": -0.004, "Cr": -0.018}}}, "structure": {"cell": {"a": 5.383, "c": 3.444}, "sites": [["Zr", "2c", "1/3", "2/3", 0], ["Cr", "1a", 0, 0, 0], ["B", "6k", 0.3276, 0, 0.5]], "relaxed_in": "r²SCAN", "starting_structure": "a guess, made by putting other elements into a known structure and scaling its cell"}, "ground_state": {"method": "r²SCAN", "program": "dft", "energy_above_hull_meV_per_atom": 81, "magnetic_order": "ferromagnetic"}, "notes_on_the_results": {"notes": ["Spin–orbit coupling is added to the collinear state by second variation. In r²SCAN the spin moments within atomic spheres are Cr 2.35 μB.", "The spins lie in the plane at right angles to c. Along c they cost 0.177 meV per magnetic atom more, so K = −0.329 MJ/m³, to within about 0.010 from the k-points and how they are summed.", "In meV per magnetic atom, the energy along a less that along c is made of −0.195 from spin–orbit coupling in second variation with smearing, +0.000 from removing the smearing and +0.017 from the dipolar fields between the atoms (without a sample's shape). Half the change in each element's spin–orbit energy is Zr −0.028, Cr −0.167, B +0.000. That splits what two elements cause together equally between them, and would add up to the first part if second order were exact.", "Orbital moments are means over a site's atoms, projected on orthogonalised (Löwdin) atomic orbitals, in second variation, and positive where parallel to the atom's spin.", "As a magnet it has no easy axis, and so no magnetic hardness.", "The dipolar part is summed over the spin density of the run without spin–orbit coupling. It leaves out each atom's field on itself, taking an atom to be all the points that lie nearest to it. With touching spheres as the atoms, it would be +0.016 meV per magnetic atom, in place of +0.017.", "In its projected form, r²SCAN sees the spin density only along the direction that is being tested, so a tilt of the spins away from that direction has no exchange field.", "The finest k-mesh has 4,312 points. The directions' energies are summed on it by tetrahedra, which have no smearing but converge more slowly with the k-mesh. The density, the spin and orbital moments and the elements' shares have a Gaussian smearing of 0.1 eV. The PAW data and the cutoff, of 528 eV, are the defaults of the DFT code."]}, "run_times": {"this_property": ["r²SCAN single point (9 atoms, 539 k-points, spin-polarised): 14 s on 4 vCPUs (Intel Xeon).", "NumPy and SciPy, dipolar sum over the spin density: 6 s on 4 vCPUs (Intel Xeon).", "r²SCAN single point with force-theorem magnetic anisotropy, continued from the converged state (9 atoms, 539 k-points, 4,312-point k-mesh for the non-self-consistent bands, spin-polarised): 97 s on 4 vCPUs (Intel Xeon).", "Together these used 7.8 vCPU-minutes."]}}